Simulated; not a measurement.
{"series": "Loss of H from CH2Z2 as a radical, in the gas", "what_changes": "the ligand Z, which stays", "about": "These values are gathered from the members' own records, and the series may have further members that aren't given here. A pair of members is compared in the methods that have both. The methods disagree on it if two put it in opposite orders, each by more than any stated margin, and it's otherwise too close to tell if one is within that margin. Signs are counted likewise. A percentage is null where the mean size is within the margin. Agreement between methods doesn't show that they're right.", "quantities": [{"quantity": "the reaction's enthalpy at 298 K, in kJ/mol", "methods_and_checks": ["Single points, in Gaussian bases, on PBE0-D3(BJ) structures, with shared vibrational and spin–orbit terms. CCSD(T) is in a triple-zeta basis, with MP2's correction to quadruple zeta. A member may never have been made. The check that follows covers only the members that are marked as within it. On 36 measured main-group bond enthalpies (nearly all to H, halogens or alkyls, and none of them to Ga or In), ωB97M-V is off by a mean of 10 kJ/mol (3.1%), and passes the marks that were set beforehand."], "members": [{"member": "CH2F2 (Z = F)", "note": "It's within the check.", "ωB97M-V": 422.7, "PBE0-D3(BJ)": 405.2, "r²SCAN-D4": 399.9, "ωB97M(2)": 423.9, "CCSD(T)": 425.2}, {"member": "CH2Cl2 (Z = Cl)", "note": "It's within the check.", "ωB97M-V": 400.1, "PBE0-D3(BJ)": 382.1, "r²SCAN-D4": 376.1, "ωB97M(2)": 401.9, "CCSD(T)": 401.6}, {"member": "CH2Br2 (Z = Br)", "note": "It's within the check.", "ωB97M-V": 407.4, "PBE0-D3(BJ)": 389.9, "r²SCAN-D4": 383.8, "ωB97M(2)": 408.4, "CCSD(T)": 407.5}, {"member": "CH2I2 (Z = I)", "note": "It's within the check.", "ωB97M-V": 404.6, "PBE0-D3(BJ)": 387.3, "r²SCAN-D4": 380.6, "ωB97M(2)": 405.0, "CCSD(T)": 403.8}], "agreement": {"margin": 4.0, "all methods": {"on_each_member's_sign": {"agree": 4, "disagree": 0}, "on_each_pair's_order": {"agree": 4, "disagree": 0, "too_close_to_tell": 2}}, "PBE0-D3(BJ) against ωB97M-V": {"on_each_member's_sign": {"agree": 4, "disagree": 0}, "on_each_pair's_order": {"agree": 5, "disagree": 0, "too_close_to_tell": 1}, "mean_difference": -17.6, "mean_absolute_difference_as_percent_of_the_mean_size": 4.3, "mean_absolute_difference_in_changes_between_members_as_percent_of_their_mean_size": 3.0}, "r²SCAN-D4 against ωB97M-V": {"on_each_member's_sign": {"agree": 4, "disagree": 0}, "on_each_pair's_order": {"agree": 5, "disagree": 0, "too_close_to_tell": 1}, "mean_difference": -23.6, "mean_absolute_difference_as_percent_of_the_mean_size": 5.8, "mean_absolute_difference_in_changes_between_members_as_percent_of_their_mean_size": 5.7}, "ωB97M(2) against ωB97M-V": {"on_each_member's_sign": {"agree": 4, "disagree": 0}, "on_each_pair's_order": {"agree": 4, "disagree": 0, "too_close_to_tell": 2}, "mean_difference": 1.1, "mean_absolute_difference_as_percent_of_the_mean_size": 0.3, "mean_absolute_difference_in_changes_between_members_as_percent_of_their_mean_size": 6.2}, "CCSD(T) against ωB97M-V": {"on_each_member's_sign": {"agree": 4, "disagree": 0}, "on_each_pair's_order": {"agree": 4, "disagree": 0, "too_close_to_tell": 2}, "mean_difference": 0.825, "mean_absolute_difference_as_percent_of_the_mean_size": 0.3, "mean_absolute_difference_in_changes_between_members_as_percent_of_their_mean_size": 16.0}}}, {"quantity": "the length of the bond that breaks, in Å", "methods_and_checks": ["Relaxed in PBE0-D3(BJ), in the DFT code. On 33 measured gas-phase bond lengths, PBE0-D3(BJ) is off by a mean of 0.009 Å (0.5%), and passes the marks that were set beforehand."], "members": [{"member": "CH2F2 (Z = F)", "PBE0-D3(BJ)": 1.092}, {"member": "CH2Cl2 (Z = Cl)", "PBE0-D3(BJ)": 1.085}, {"member": "CH2Br2 (Z = Br)", "PBE0-D3(BJ)": 1.083}, {"member": "CH2I2 (Z = I)", "PBE0-D3(BJ)": 1.083}]}]}